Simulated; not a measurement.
{"series": "Ions by the loss of OtBu from HfClₙ(OtBu), in the gas", "what_changes": "the number of Cl ligands, n", "about": "These values are gathered from the members' own records, and the series may have further members that aren't given here. A pair of members is compared in the methods that have both. The methods disagree on it if two put it in opposite orders, each by more than any stated margin, and it's otherwise too close to tell if one is within that margin. Signs are counted likewise. A percentage is null where the mean size is within the margin. Agreement between methods doesn't show that they're right.", "quantities": [{"quantity": "the threshold at 0 K of dissociative attachment, with the electron on what is lost, in eV", "methods_and_checks": ["A threshold is the least energy that an electron has to bring for the parts at rest, with no barrier or resonance calculated, and a negative one means that the step gives out energy. Single points in PySCF, in a triple-zeta basis with diffuse functions (quadruple zeta for CCSD(T)), on ωB97X-D3(BJ) structures, with a shared spin–orbit shift and, unless the value is vertical, zero-point energy. A member may never have been made. Each ion has the lowest form that any start reached. Other isomers weren't searched for, and may lie lower. Thresholds of attachment aren't checked against measurements."], "members": [{"member": "e⁻ + HfCl2(OtBu) → HfCl2 + OtBu⁻", "note": "In the reference determinant of B2GP-PLYP-D3(BJ), HfCl2 is a mixture of spins (⟨S²⟩ is 0.64, against 0.00 for a pure singlet), which makes B2GP-PLYP-D3(BJ) less sure.", "ωB97M-V": 3.47, "PBE0-D3(BJ)": 3.68, "r²SCAN-D4": 3.76, "B2GP-PLYP-D3(BJ)": 3.73}, {"member": "e⁻ + HfCl3(OtBu) → HfCl3 + OtBu⁻", "ωB97M-V": 3.75, "PBE0-D3(BJ)": 3.71, "r²SCAN-D4": 3.65, "B2GP-PLYP-D3(BJ)": 3.87}], "agreement": {"margin": 0.05, "all methods": {"on_each_member's_sign": {"agree": 2, "disagree": 0}, "on_each_pair's_order": {"agree": 0, "disagree": 1}}, "PBE0-D3(BJ) against ωB97M-V": {"on_each_member's_sign": {"agree": 2, "disagree": 0}, "on_each_pair's_order": {"agree": 0, "disagree": 0, "too_close_to_tell": 1}, "mean_difference": 0.085, "mean_absolute_difference_as_percent_of_the_mean_size": 3.5, "mean_absolute_difference_in_changes_between_members_as_percent_of_their_mean_size": 89.3}, "r²SCAN-D4 against ωB97M-V": {"on_each_member's_sign": {"agree": 2, "disagree": 0}, "on_each_pair's_order": {"agree": 0, "disagree": 1}, "mean_difference": 0.095, "mean_absolute_difference_as_percent_of_the_mean_size": 5.4, "mean_absolute_difference_in_changes_between_members_as_percent_of_their_mean_size": 139.3}, "B2GP-PLYP-D3(BJ) against ωB97M-V": {"on_each_member's_sign": {"agree": 2, "disagree": 0}, "on_each_pair's_order": {"agree": 1, "disagree": 0}, "mean_difference": 0.19, "mean_absolute_difference_as_percent_of_the_mean_size": 5.3, "mean_absolute_difference_in_changes_between_members_as_percent_of_their_mean_size": 50.0}}}, {"quantity": "the threshold at 0 K of dissociative ionisation, in eV", "methods_and_checks": ["A threshold is the least energy that an electron has to bring for the parts at rest, with no barrier or resonance calculated, and a negative one means that the step gives out energy. Single points in PySCF, in a triple-zeta basis with diffuse functions (quadruple zeta for CCSD(T)), on ωB97X-D3(BJ) structures, with a shared spin–orbit shift and, unless the value is vertical, zero-point energy. A member may never have been made. Each ion has the lowest form that any start reached. Other isomers weren't searched for, and may lie lower. The check that follows covers only the members that are marked as within it. On 16 measured thresholds of dissociative ionisation (of halomethanes, three hydrides and three carbonyls), ωB97M-V is off by a mean of 0.25 eV (2.1%), which passes the limit of 3% that was set beforehand, as do its trends."], "members": [{"member": "e⁻ + HfCl2(OtBu) → HfCl2⁺ + OtBu + 2 e⁻", "ωB97M-V": 12.91, "PBE0-D3(BJ)": 12.75, "r²SCAN-D4": 12.82, "B2GP-PLYP-D3(BJ)": 13.02}, {"member": "e⁻ + HfCl3(OtBu) → HfCl3⁺ + OtBu + 2 e⁻", "ωB97M-V": 13.31, "PBE0-D3(BJ)": 13.12, "r²SCAN-D4": 13.14, "B2GP-PLYP-D3(BJ)": 13.45}], "agreement": {"margin": 0.05, "all methods": {"on_each_member's_sign": {"agree": 2, "disagree": 0}, "on_each_pair's_order": {"agree": 1, "disagree": 0}}, "PBE0-D3(BJ) against ωB97M-V": {"on_each_member's_sign": {"agree": 2, "disagree": 0}, "on_each_pair's_order": {"agree": 1, "disagree": 0}, "mean_difference": -0.175, "mean_absolute_difference_as_percent_of_the_mean_size": 1.3, "mean_absolute_difference_in_changes_between_members_as_percent_of_their_mean_size": 7.5}, "r²SCAN-D4 against ωB97M-V": {"on_each_member's_sign": {"agree": 2, "disagree": 0}, "on_each_pair's_order": {"agree": 1, "disagree": 0}, "mean_difference": -0.13, "mean_absolute_difference_as_percent_of_the_mean_size": 1.0, "mean_absolute_difference_in_changes_between_members_as_percent_of_their_mean_size": 20.0}, "B2GP-PLYP-D3(BJ) against ωB97M-V": {"on_each_member's_sign": {"agree": 2, "disagree": 0}, "on_each_pair's_order": {"agree": 1, "disagree": 0}, "mean_difference": 0.125, "mean_absolute_difference_as_percent_of_the_mean_size": 1.0, "mean_absolute_difference_in_changes_between_members_as_percent_of_their_mean_size": 7.5}}}, {"quantity": "the threshold at 0 K of dissociative attachment, with the electron on what remains, in eV", "methods_and_checks": ["A threshold is the least energy that an electron has to bring for the parts at rest, with no barrier or resonance calculated, and a negative one means that the step gives out energy. Single points in PySCF, in a triple-zeta basis with diffuse functions (quadruple zeta for CCSD(T)), on ωB97X-D3(BJ) structures, with a shared spin–orbit shift and, unless the value is vertical, zero-point energy. A member may never have been made. Each ion has the lowest form that any start reached. Other isomers weren't searched for, and may lie lower. Thresholds of attachment aren't checked against measurements."], "members": [{"member": "e⁻ + HfCl2(OtBu) → HfCl2⁻ + OtBu", "ωB97M-V": 3.99, "PBE0-D3(BJ)": 4.07, "r²SCAN-D4": 4.23, "B2GP-PLYP-D3(BJ)": 4.21}, {"member": "e⁻ + HfCl3(OtBu) → HfCl3⁻ + OtBu", "ωB97M-V": 4.19, "PBE0-D3(BJ)": 4.17, "r²SCAN-D4": 4.26, "B2GP-PLYP-D3(BJ)": 4.36}], "agreement": {"margin": 0.05, "all methods": {"on_each_member's_sign": {"agree": 2, "disagree": 0}, "on_each_pair's_order": {"agree": 0, "disagree": 0, "too_close_to_tell": 1}}, "PBE0-D3(BJ) against ωB97M-V": {"on_each_member's_sign": {"agree": 2, "disagree": 0}, "on_each_pair's_order": {"agree": 1, "disagree": 0}, "mean_difference": 0.03, "mean_absolute_difference_as_percent_of_the_mean_size": 1.2, "mean_absolute_difference_in_changes_between_members_as_percent_of_their_mean_size": 50.0}, "r²SCAN-D4 against ωB97M-V": {"on_each_member's_sign": {"agree": 2, "disagree": 0}, "on_each_pair's_order": {"agree": 0, "disagree": 0, "too_close_to_tell": 1}, "mean_difference": 0.155, "mean_absolute_difference_as_percent_of_the_mean_size": 3.8, "mean_absolute_difference_in_changes_between_members_as_percent_of_their_mean_size": 85.0}, "B2GP-PLYP-D3(BJ) against ωB97M-V": {"on_each_member's_sign": {"agree": 2, "disagree": 0}, "on_each_pair's_order": {"agree": 1, "disagree": 0}, "mean_difference": 0.195, "mean_absolute_difference_as_percent_of_the_mean_size": 4.8, "mean_absolute_difference_in_changes_between_members_as_percent_of_their_mean_size": 25.0}}}]}